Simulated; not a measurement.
{"formula": "HfPt2Zn", "space_group": "I4/mmm", "property": "relaxed structure and formation energy", "method": {"name": "r²SCAN", "program": "our DFT code", "known_error": "On alloys and other crystals with few anions or none in our tests, it missed measured formation enthalpies by 0.05 eV per atom and volumes by 1.5% on average. Its competing phases and elements may have used any of our builds. Put on one zero, their energies agreed within 0.13 meV per atom in nine of ten, but about one magnetic run in fifty ended in another state."}, "notes": ["A learned potential took the relaxation's first steps, and DFT finished it. No distortion of lower symmetry was looked for, except any that an order of spins or orbitals brings, so the crystal may be unstable against one.", "The values with spin–orbit coupling rest on a further run, with no atom moved. All the others leave it out. In our tests on six compounds, our DFT code and VASP differed by 0.01 eV per atom on average in the coupling's effect on the formation energy.", "The hull is built from a list of measured and predicted phases of these elements, in the same method. Most of those were relaxed by a learned potential and then loosely by DFT, which in a few left the potential's cell as it was.", "In our tests the cohesive energies of 22 transition metals missed by 0.4 eV per atom on average, and a compound carries its elements' errors in proportion.", "The states at the Fermi level are averaged over about 0.1 eV.", "The formation energy is relative to hcp Hf, fcc Pt and hcp Zn."], "structure": {"cell": {"a": 4.053, "c": 7.736}, "sites": [["Hf", "2a", 0, 0, 0], ["Pt", "4d", 0, 0.5, 0.25], ["Zn", "2b", 0, 0, 0.5]], "relaxed_in": "r²SCAN", "before_relaxation": {"source": "a calculated one from the Alexandria database", "space_group": "I4/mmm", "cell": {"a": 4.089, "c": 7.763}, "sites": [["Hf", "2a", 0, 0, 0], ["Pt", "4d", 0, 0.5, 0.25], ["Zn", "2b", 0, 0, 0.5]]}}, "values": {"formation_energy_eV_per_atom": -0.97, "energy_above_hull_meV_per_atom": 21, "cohesive_energy_eV_per_atom": 5.77, "band_gap_eV": 0.0, "states_at_fermi_level_per_eV_per_atom": 0.09, "unenhanced_sommerfeld_coefficient_mJ_per_K2_per_mol_of_atoms": 0.2, "density_g_per_cm3": 16.57, "volume_Å3_per_atom": 15.88, "magnetic_order": "none", "formation_energy_with_spin_orbit_eV_per_atom": -0.957, "band_gap_with_spin_orbit_eV": 0.0, "states_at_fermi_level_with_spin_orbit_per_eV_per_atom": 0.06, "dimensions_of_bonding": 3, "is_polar": false, "nearest_neighbours_Å": {"Hf–Pt": 2.8, "Pt–Zn": 2.8}, "neighbours": {"Hf": "8 Pt at 2.80 Å and 4 Zn at 2.87 Å [cuboctahedron]", "Pt": "4 Hf at 2.80 Å, 4 Zn at 2.80 Å and 4 Pt at 2.87 Å [cuboctahedron]", "Zn": "8 Pt at 2.80 Å and 4 Hf at 2.87 Å [cuboctahedron]"}, "lowest_mixture_of_other_formulas": [{"formula": "Hf2Pt3Zn", "space_group": "P4mm", "share_of_atoms": 0.663, "formation_energy_eV_per_atom": -1.046, "structure_is_from": "OQMD"}, {"formula": "Pt7Zn12", "space_group": "Pbam", "share_of_atoms": 0.221, "formation_energy_eV_per_atom": -0.542, "structure_is_from": "the Materials Project"}, {"formula": "HfPt3", "space_group": "P6_3/mmc", "share_of_atoms": 0.116, "formation_energy_eV_per_atom": -1.15, "structure_is_from": "the Materials Project"}], "energy_above_that_mixture_meV_per_atom": -23}, "notes_on_the_results": {"notes": ["The crystal lies 21 meV per atom above another structure of this formula, one from OQMD in space group Pmmn. That structure has a formation energy of −0.991 eV per atom and 16.0 Å³ per atom, and is listed with 8 atoms in its primitive cell. On its own mesh of k-points, that structure's gap is zero in r²SCAN.", "No lower state came from starting with parallel spins.", "It has no gap, as the valence and conduction bands overlap, by at least 0.65 eV.", "With spin–orbit coupling it has no gap, as the valence and conduction bands overlap by at least 0.31 eV. Without it there is none, as they overlap by at least 0.65 eV. The two overlaps come from different k-points, so a change in them needn't all be the coupling's."]}, "run_times": {"relaxation_and_ground_state": ["The learned potential PET-MAD, first guess at the structure, which DFT may not use (4 atoms): 13 s on 4 vCPUs (AMD EPYC).", "Our DFT code, r²SCAN single point, 4 runs (4 atoms): from 7 s (576 k-points, light settings) to 10 s (576 k-points, spin-polarised, light settings) on 4 vCPUs (Intel Xeon), summing to 34 s.", "Our DFT code, r²SCAN relaxation (4 atoms, 600 k-points, 5 steps): 14 s on 4 vCPUs (Intel Xeon).", "Our DFT code, r²SCAN relaxation (4 atoms, 3,456 k-points, 5 steps): 16 s on 16 vCPUs (Intel Xeon).", "Our DFT code, r²SCAN single point with band energies, 2 runs (4 atoms, 800 k-points): 8 s (bands at 18 k-points) and 21 s (bands at 301 k-points) on 4 vCPUs (Intel Xeon).", "Our DFT code, r²SCAN single point with band energies (4 atoms, 800 k-points, bands at 916 k-points): 15 s on 16 vCPUs (Intel Xeon).", "Our DFT code, r²SCAN single point with density of states (4 atoms, 2,000 k-points): 18 s on 4 vCPUs (Intel Xeon).", "Our DFT code, r²SCAN+SOC single point with density of states (4 atoms, 2,000 k-points): 18 s on 16 vCPUs (Intel Xeon).", "Our DFT code, r²SCAN+SOC single point with band energies (4 atoms, 2,000 k-points, bands at 10 k-points): 18 s on 16 vCPUs (Intel Xeon).", "Together these used 25 vCPU-minutes."]}}